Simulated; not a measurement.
{"formula": "NaIBr3", "space_group": "P-1", "property": "Bader charges", "method": {"name": "r²SCAN+rVV10, with Bader's analysis of the density", "program": "our DFT code", "known_error": "In our tests on over 100 crystals, our DFT code's and VASP's mean charges of an element differed by 0.01 e in the median, and by about 0.3 e at most, in perchlorates, where our DFT code's match a calculation with all the electrons."}, "notes": ["Sites are numbered by element in the order of the structure's list, and are given only where an element's atoms differ by 0.05 e or more.", "A Bader charge is not an oxidation state: in a salt it's usually smaller, and in an alloy it also counts how the atoms share the space.", "Our own script averages the atoms' charges, and gives any maximum of the density on a bond between two like atoms of a non-metal or metalloid to those atoms.", "The values leave out spin–orbit coupling.", "The remaining notes are on the crystal's structure and ground state.", "The gap of a halide in r²SCAN+rVV10 is typically 25 to 35% too narrow, by our tests.", "With spin–orbit coupling a gap in r²SCAN+rVV10 is usually too narrow, so it needn't be nearer the real one than the gap without."], "caution": "The crystal's structure or ground state is in some doubt; see the notes after the results.", "structure": {"cell": {"a": 6.212, "b": 7.993, "c": 7.799, "alpha": 72.32, "beta": 72.22, "gamma": 63.91}, "sites": [["Na", "2i", 0.1955, 0.4232, 0.193], ["I", "2i", 0.229, 0.8902, 0.6809], ["Br", "2i", 0.0961, 0.2676, 0.5875], ["Br", "2i", 0.2928, 0.0376, 0.0946], ["Br", "2i", 0.3514, 0.5056, 0.7932]], "relaxed_in": "r²SCAN+rVV10", "starting_structure": "a calculated one from the Alexandria database"}, "values": {"mean_charges_e": {"Na": 0.89, "I": 0.3, "Br": -0.39}, "charges_of_unlike_sites_e": {"Br1": -0.47, "Br2": -0.18, "Br3": -0.53}, "mean_basin_volumes_Å3": {"Na": 10.4, "I": 37.9, "Br": 38.0}}, "ground_state": {"method": "r²SCAN+rVV10", "program": "our DFT code", "energy_above_hull_meV_per_atom": 36, "magnetic_order": "none"}, "notes_on_the_results": {"notes": ["The remaining notes are on the crystal's structure and ground state.", "The crystal's relaxation moved far from the starting structure."]}, "run_times": {"this_property": ["Our DFT code, r²SCAN+rVV10 single point with Bader charges (10 atoms, 120 k-points): 18 s on 16 vCPUs (Intel Xeon)."]}}